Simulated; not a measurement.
{"formula": "Y5PS4", "space_group": "I4/m", "property": "orbital make-up of the electronic states", "method": {"name": "r²SCAN, with Löwdin's projections of the states", "program": "our DFT code", "known_error": "In our tests on 61 crystals, our DFT code and VASP agreed within 0.05 eV on a centre and 1 point on a share nine times in ten, but another choice of orbitals often changes a share by 10 to 60% of itself, and typically moves a centre by 0.1 eV, or by 0.3 for an early metal's d and 0.7 for a metal's p."}, "notes": ["Our DFT code projects the states on free atoms' orbitals, made orthogonal by Löwdin's method, and our own script averages over energy, so counts and shares are approximate.", "A shell's centre is the mean energy of the middle 80% of its filled states, over all its element's atoms, and its marks are the means around their 10% and 90% points. Its count includes its share of the bonds, so a formally empty shell has one too.", "Energies are from the Fermi level, and states are counted down to −17 eV. A shell may have gaps between its marks, so its centre is a mean and needn't be a level. Weight in a distant band can pull a mark far out, and the centre too.", "Densities of states are of both spins, and are converged to about 5%, except beside narrow peaks and in dips. Those at the Fermi level are averaged over about 0.1 eV, so beside a steep edge they take in its tail.", "The rest of the states lies in shells that aren't named, such as most elements' outer s, or in no orbital, as between the atoms. Most metals' empty p shells aren't projected on, so their neighbours' counts and shares take in part of that weight.", "The d shell of Y is wide enough to take in part of the neighbours' states, so its weight in the filled states and at the Fermi level can be too high."], "values": {"filled_shells": {"Y 4d": {"electrons_per_atom": 2.1, "centre_eV": null, "lower_mark_eV": null, "upper_mark_eV": -0.4}, "P 3p": {"electrons_per_atom": 3.9, "centre_eV": -3.63, "lower_mark_eV": -4.9, "upper_mark_eV": -3.1}, "S 3p": {"electrons_per_atom": 4.7, "centre_eV": -5.47, "lower_mark_eV": -6.5, "upper_mark_eV": -4.5}}, "states_at_the_fermi_level_per_eV_per_atom": 0.43, "mean_states_per_eV_per_atom_in_ranges_from_the_fermi_level": {"−1.5 to 0 eV": 0.24, "−0.3 to 0 eV": 0.37, "0 to 0.3 eV": 0.44, "0 to 1.5 eV": 0.54}, "shares_at_the_fermi_level_percent": {"Y 4d": 83, "S 3p": 7, "P 3p": 2, "the rest": 8}, "states_at_the_fermi_level_per_eV_per_atom_of_its_element": {"Y 4d": 0.71, "P 3p": 0.093, "S 3p": 0.077}}, "structure": {"cell": {"a": 8.795, "c": 5.553}, "sites": [["Y", "2a", 0, 0, 0], ["Y", "8h", 0.2052, 0.4009, 0], ["P", "2b", 0, 0, 0.5], ["S", "8h", 0.0984, 0.6985, 0]], "relaxed_in": "r²SCAN", "starting_structure": "a calculated one from the Alexandria database"}, "ground_state": {"method": "r²SCAN", "program": "our DFT code", "energy_above_hull_meV_per_atom": 1, "magnetic_order": "none"}, "notes_on_the_results": {"notes": ["Part of Y 4d lies far down, among the s bands, which pull its lower mark down to −11.1 eV, and can pull its centre too, which comes out at −4.11 eV, so neither is given as a value.", "Within 1.5 eV of the Fermi level the density of states, per eV and atom and averaged over about 0.1 eV, is highest (0.74) at the upper end of that range. Within 1.5 eV of the Fermi level it is lowest (0.11) at the lower end of that range."]}, "run_times": {"this_property": ["Our DFT code, r²SCAN single point with density of states (10 atoms, 8×8×8 k-mesh, 14×14×14 k-mesh for the density of states): 29 s on 16 vCPUs (AMD EPYC)."]}}